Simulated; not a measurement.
{"formula": "Li2TaNbS4", "space_group": "P-6m2", "property": "refractive index and optical absorption", "method": {"name": "r²SCAN by independent particles, moved to HSE06's gap, without excitons, local fields, phonons or spin–orbit coupling", "program": "dft", "known_error": "In our tests on 54 crystals with direct gaps over 1.2 eV, it missed the refractive index measured below the gap by 3% on average, while Abbe numbers were about a quarter too high, and absorption near the edge was often only half the measured."}, "notes": ["The onsets share the error of HSE06's gap. In our tests on 150 semiconductors to which it gave 1 to 4 eV, HSE06 missed the measured gap by 0.3 eV on average, and was up to about 1 eV too narrow in ionic ones."], "caution": "Some of these results are doubtful; see the notes after them.", "structure": {"cell": {"a": 3.359, "c": 12.9}, "sites": [["Li", "2g", 0, 0, 0.2498], ["Ta", "1a", 0, 0, 0], ["Nb", "1b", 0, 0, 0.5], ["S", "2h", "1/3", "2/3", 0.1216], ["S", "2i", "2/3", "1/3", 0.3778]], "relaxed_in": "r²SCAN", "starting_structure": "a calculated one from the Open Quantum Materials Database"}, "values": {"refractive_index_at_long_wavelengths": 3.32, "electronic_permittivity": 11.0, "refractive_index_at_589_nm": 4.57, "refractive_index_at_589_nm_by_polarisation": {"across c": 5.15, "along c": 3.12}, "birefringence_at_long_wavelengths": 0.757, "birefringence_at_589_nm": 2.031, "abbe_number": null, "onset_of_direct_absorption_at_1_per_μm_eV": 1.84, "onset_above_band_gap_eV": 0.75, "onset_of_direct_absorption_at_10_per_μm_eV": 2.04, "direct_absorption_at_589_nm_per_μm": 16, "efficiency_of_an_ideal_solar_cell_0.5_μm_thick_by_direct_absorption_percent": 13.2}, "ground_state": {"method": "r²SCAN", "program": "dft", "energy_above_hull_meV_per_atom": 0, "magnetic_order": "none"}, "notes_on_the_results": {"notes": ["Every transition is moved up by 0.26 eV, which makes the least direct gap 1.74 eV, as in HSE06. The band gap in HSE06 is 1.09 eV, and without phonons nothing is absorbed between the two.", "The transition across r²SCAN's least direct gap, at H, is forbidden or nearly so: its Kane energy 2|p|²/m is under 0.01 eV. The first transition at that point whose mean Kane energy is 1 eV or more lies 0.24 eV higher.", "Some polarisation reaches 1 per μm at 1.83 eV, and at 1.99 eV all of them do, a spread of 0.16 eV. By axis, it is first reached at 1.83 eV across c and 1.99 eV along c.", "Up to 9 eV, the mean ε₂, smoothed by 0.1 eV, has peaks of 17 at 2.6 eV and 12 at 6.3 eV.", "Light of 589 nm lies above the direct gap, so the index there is the real part of a complex one, which we haven't tested and which can change fast with the wavelength. The mean index rises by 0.1180 from 656 to 486 nm, for an Abbe number of 30.1, which doesn't count, since the crystal absorbs at or near those wavelengths.", "Sunlight (AM1.5G) offers 44.5 mA/cm² above the band gap of 1.09 eV, of which a film 500 nm thick on a mirror, with no reflection at its front, absorbs 18.7 by direct transitions. With only the radiative loss of a perfect absorber with that gap, a film's efficiency would be 13.2%. With so indirect a gap a real film also absorbs with a phonon's help, as silicon does, and could be far more efficient.", "Spin–orbit coupling, which is left out, narrows the least direct gap by 0.18 eV, and may move the onsets by as much.", "The remaining notes are on the crystal's structure and ground state.", "At its size, the gap in r²SCAN is typically 20 to 40% too narrow, by our tests, and can be under half the real one."]}, "run_times": {"this_property": ["HSE06 single point with band energies (8 atoms, 192 k-points, bands at 5 k-points): 26 s on 16 vCPUs (AMD EPYC).", "HSE06 single point (8 atoms, 192 k-points): 15 s on 16 vCPUs (AMD EPYC).", "r²SCAN single point with independent-particle optics (8 atoms, 363 k-points, 65 bands, k·p interpolation between the k-points): 17 s on 4 vCPUs (AMD EPYC).", "r²SCAN single point with independent-particle optics (8 atoms, 363 k-points, 1 k-point for the optics, 22 empty bands): 9 s on 4 vCPUs (AMD EPYC).", "Together these used 13 vCPU-minutes."]}}